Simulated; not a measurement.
{"series": "Ions by the loss of OMe from ZrCl(OMe)ₙ, in the gas", "what_changes": "the number of OMe ligands, n", "about": "These values are gathered from the members' own records, and the series may have further members that aren't given here. A pair of members is compared in the methods that have both. The methods disagree on it if two put it in opposite orders, each by more than any stated margin, and it's otherwise too close to tell if one is within that margin. Signs are counted likewise. A percentage is null where the mean size is within the margin. Agreement between methods doesn't show that they're right.", "quantities": [{"quantity": "the threshold at 0 K of dissociative attachment, with the electron on what is lost, in eV", "methods_and_checks": ["A threshold is the least energy that an electron has to bring for the parts at rest, with no barrier or resonance calculated, and a negative one means that the step gives out energy. Single points in PySCF, in a triple-zeta basis with diffuse functions (quadruple zeta for CCSD(T)), on ωB97X-D3(BJ) structures, with a shared spin–orbit shift and, unless the value is vertical, zero-point energy. A member may never have been made. Each ion has the lowest form that any start reached. Other isomers weren't searched for, and may lie lower. Thresholds of attachment aren't checked against measurements."], "members": [{"member": "e⁻ + ZrCl(OMe) → ZrCl + OCH3⁻", "note": "The singlet of ZrCl(OMe) lies too close to its triplet to be sure of its spin. The doublet of ZrCl lies too close to its quartet to be sure of its spin.", "ωB97M-V": 3.71, "PBE0-D3(BJ)": 3.64, "r²SCAN-D4": 3.6, "B2GP-PLYP-D3(BJ)": 3.89, "CCSD(T)": 3.91}, {"member": "e⁻ + ZrCl(OMe)2 → ZrCl(OMe) + OCH3⁻", "note": "The singlet of ZrCl(OMe) lies too close to its triplet to be sure of its spin.", "ωB97M-V": 3.74, "PBE0-D3(BJ)": 3.65, "r²SCAN-D4": 3.64, "B2GP-PLYP-D3(BJ)": 3.81, "CCSD(T)": 3.82}, {"member": "e⁻ + ZrCl(OMe)3 → ZrCl(OMe)2 + OCH3⁻", "ωB97M-V": 3.38, "PBE0-D3(BJ)": 3.32, "r²SCAN-D4": 3.28, "B2GP-PLYP-D3(BJ)": 3.47}], "agreement": {"margin": 0.05, "all methods": {"on_each_member's_sign": {"agree": 3, "disagree": 0}, "on_each_pair's_order": {"agree": 2, "disagree": 0, "too_close_to_tell": 1}}, "PBE0-D3(BJ) against ωB97M-V": {"on_each_member's_sign": {"agree": 3, "disagree": 0}, "on_each_pair's_order": {"agree": 2, "disagree": 0, "too_close_to_tell": 1}, "mean_difference": -0.0733, "mean_absolute_difference_as_percent_of_the_mean_size": 2.0, "mean_absolute_difference_in_changes_between_members_as_percent_of_their_mean_size": 8.3}, "r²SCAN-D4 against ωB97M-V": {"on_each_member's_sign": {"agree": 3, "disagree": 0}, "on_each_pair's_order": {"agree": 2, "disagree": 0, "too_close_to_tell": 1}, "mean_difference": -0.103, "mean_absolute_difference_as_percent_of_the_mean_size": 2.9, "mean_absolute_difference_in_changes_between_members_as_percent_of_their_mean_size": 2.8}, "B2GP-PLYP-D3(BJ) against ωB97M-V": {"on_each_member's_sign": {"agree": 3, "disagree": 0}, "on_each_pair's_order": {"agree": 2, "disagree": 0, "too_close_to_tell": 1}, "mean_difference": 0.113, "mean_absolute_difference_as_percent_of_the_mean_size": 3.1, "mean_absolute_difference_in_changes_between_members_as_percent_of_their_mean_size": 30.6}, "CCSD(T) against ωB97M-V": {"on_each_member's_sign": {"agree": 2, "disagree": 0}, "on_each_pair's_order": {"agree": 0, "disagree": 0, "too_close_to_tell": 1}, "mean_difference": 0.14, "mean_absolute_difference_as_percent_of_the_mean_size": 3.8, "mean_absolute_difference_in_changes_between_members_as_percent_of_their_mean_size": null}}}, {"quantity": "the threshold at 0 K of dissociative ionisation, in eV", "methods_and_checks": ["A threshold is the least energy that an electron has to bring for the parts at rest, with no barrier or resonance calculated, and a negative one means that the step gives out energy. Single points in PySCF, in a triple-zeta basis with diffuse functions (quadruple zeta for CCSD(T)), on ωB97X-D3(BJ) structures, with a shared spin–orbit shift and, unless the value is vertical, zero-point energy. A member may never have been made. Each ion has the lowest form that any start reached. Other isomers weren't searched for, and may lie lower. The check that follows covers only the members that are marked as within it. On 16 measured thresholds of dissociative ionisation (of halomethanes, three hydrides and three carbonyls), ωB97M-V is off by a mean of 0.25 eV (2.1%), which passes the limit of 3% that was set beforehand, as do its trends."], "members": [{"member": "e⁻ + ZrCl(OMe) → ZrCl⁺ + OCH3 + 2 e⁻", "note": "The singlet of ZrCl(OMe) lies too close to its triplet to be sure of its spin.", "ωB97M-V": 11.7, "PBE0-D3(BJ)": 11.64, "r²SCAN-D4": 11.66, "B2GP-PLYP-D3(BJ)": 11.85, "CCSD(T)": 11.93}, {"member": "e⁻ + ZrCl(OMe)2 → ZrCl(OMe)⁺ + OCH3 + 2 e⁻", "ωB97M-V": 11.61, "PBE0-D3(BJ)": 11.46, "r²SCAN-D4": 11.44, "B2GP-PLYP-D3(BJ)": 11.72, "CCSD(T)": 11.82}, {"member": "e⁻ + ZrCl(OMe)3 → ZrCl(OMe)2⁺ + OCH3 + 2 e⁻", "ωB97M-V": 11.33, "PBE0-D3(BJ)": 11.15, "r²SCAN-D4": 11.1, "B2GP-PLYP-D3(BJ)": 11.39}], "agreement": {"margin": 0.05, "all methods": {"on_each_member's_sign": {"agree": 3, "disagree": 0}, "on_each_pair's_order": {"agree": 3, "disagree": 0}}, "PBE0-D3(BJ) against ωB97M-V": {"on_each_member's_sign": {"agree": 3, "disagree": 0}, "on_each_pair's_order": {"agree": 3, "disagree": 0}, "mean_difference": -0.13, "mean_absolute_difference_as_percent_of_the_mean_size": 1.1, "mean_absolute_difference_in_changes_between_members_as_percent_of_their_mean_size": 32.4}, "r²SCAN-D4 against ωB97M-V": {"on_each_member's_sign": {"agree": 3, "disagree": 0}, "on_each_pair's_order": {"agree": 3, "disagree": 0}, "mean_difference": -0.147, "mean_absolute_difference_as_percent_of_the_mean_size": 1.3, "mean_absolute_difference_in_changes_between_members_as_percent_of_their_mean_size": 51.4}, "B2GP-PLYP-D3(BJ) against ωB97M-V": {"on_each_member's_sign": {"agree": 3, "disagree": 0}, "on_each_pair's_order": {"agree": 3, "disagree": 0}, "mean_difference": 0.107, "mean_absolute_difference_as_percent_of_the_mean_size": 0.9, "mean_absolute_difference_in_changes_between_members_as_percent_of_their_mean_size": 24.3}, "CCSD(T) against ωB97M-V": {"on_each_member's_sign": {"agree": 2, "disagree": 0}, "on_each_pair's_order": {"agree": 1, "disagree": 0}, "mean_difference": 0.22, "mean_absolute_difference_as_percent_of_the_mean_size": 1.9, "mean_absolute_difference_in_changes_between_members_as_percent_of_their_mean_size": 22.2}}}, {"quantity": "the threshold at 0 K of dissociative attachment, with the electron on what remains, in eV", "methods_and_checks": ["A threshold is the least energy that an electron has to bring for the parts at rest, with no barrier or resonance calculated, and a negative one means that the step gives out energy. Single points in PySCF, in a triple-zeta basis with diffuse functions (quadruple zeta for CCSD(T)), on ωB97X-D3(BJ) structures, with a shared spin–orbit shift and, unless the value is vertical, zero-point energy. A member may never have been made. Each ion has the lowest form that any start reached. Other isomers weren't searched for, and may lie lower. Thresholds of attachment aren't checked against measurements."], "members": [{"member": "e⁻ + ZrCl(OMe) → ZrCl⁻ + OCH3", "note": "The singlet of ZrCl(OMe) lies too close to its triplet to be sure of its spin. In the reference determinant of B2GP-PLYP-D3(BJ), ZrCl⁻ is a mixture of spins (⟨S²⟩ is 2.22, against 2.00 for a pure triplet), which makes B2GP-PLYP-D3(BJ) less sure.", "ωB97M-V": 4.05, "PBE0-D3(BJ)": 4.07, "r²SCAN-D4": 4.09, "B2GP-PLYP-D3(BJ)": 4.32, "CCSD(T)": 4.15}, {"member": "e⁻ + ZrCl(OMe)2 → ZrCl(OMe)⁻ + OCH3", "ωB97M-V": 4.08, "PBE0-D3(BJ)": 4.14, "r²SCAN-D4": 4.25, "B2GP-PLYP-D3(BJ)": 4.27, "CCSD(T)": 4.19}, {"member": "e⁻ + ZrCl(OMe)3 → ZrCl(OMe)2⁻ + OCH3", "ωB97M-V": 4.28, "PBE0-D3(BJ)": 4.23, "r²SCAN-D4": 4.25, "B2GP-PLYP-D3(BJ)": 4.39}], "agreement": {"margin": 0.05, "all methods": {"on_each_member's_sign": {"agree": 3, "disagree": 0}, "on_each_pair's_order": {"agree": 1, "disagree": 0, "too_close_to_tell": 2}}, "PBE0-D3(BJ) against ωB97M-V": {"on_each_member's_sign": {"agree": 3, "disagree": 0}, "on_each_pair's_order": {"agree": 2, "disagree": 0, "too_close_to_tell": 1}, "mean_difference": 0.01, "mean_absolute_difference_as_percent_of_the_mean_size": 1.0, "mean_absolute_difference_in_changes_between_members_as_percent_of_their_mean_size": 47.8}, "r²SCAN-D4 against ωB97M-V": {"on_each_member's_sign": {"agree": 3, "disagree": 0}, "on_each_pair's_order": {"agree": 1, "disagree": 0, "too_close_to_tell": 2}, "mean_difference": 0.06, "mean_absolute_difference_as_percent_of_the_mean_size": 1.9, "mean_absolute_difference_in_changes_between_members_as_percent_of_their_mean_size": 87.0}, "B2GP-PLYP-D3(BJ) against ωB97M-V": {"on_each_member's_sign": {"agree": 3, "disagree": 0}, "on_each_pair's_order": {"agree": 2, "disagree": 0, "too_close_to_tell": 1}, "mean_difference": 0.19, "mean_absolute_difference_as_percent_of_the_mean_size": 4.6, "mean_absolute_difference_in_changes_between_members_as_percent_of_their_mean_size": 69.6}, "CCSD(T) against ωB97M-V": {"on_each_member's_sign": {"agree": 2, "disagree": 0}, "on_each_pair's_order": {"agree": 0, "disagree": 0, "too_close_to_tell": 1}, "mean_difference": 0.105, "mean_absolute_difference_as_percent_of_the_mean_size": 2.6, "mean_absolute_difference_in_changes_between_members_as_percent_of_their_mean_size": null}}}]}